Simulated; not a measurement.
{"formula": "BaCaS2", "space_group": "P4/nmm", "property": "Bader charges", "method": {"name": "r²SCAN+rVV10, with Bader's analysis of the density", "program": "our DFT code", "known_error": "In our tests on over 100 crystals, our DFT code's and VASP's mean charges of an element differed by 0.01 e in the median, and by about 0.3 e at most, in perchlorates, where our DFT code's match a calculation with all the electrons."}, "notes": ["Sites are numbered by element in the order of the structure's list, and are given only where an element's atoms differ by 0.05 e or more.", "A Bader charge is not an oxidation state: in a salt it's usually smaller, and in an alloy it also counts how the atoms share the space.", "Our own script averages the atoms' charges, and gives any maximum of the density on a bond between two like atoms of a non-metal or metalloid to those atoms.", "The remaining notes are on the crystal's structure and ground state.", "The gap in r²SCAN+rVV10 is typically 20 to 30% too narrow, by our tests."], "structure": {"origin_choice": 2, "cell": {"a": 4.329, "c": 12.019}, "sites": [["Ba", "2c", 0.25, 0.25, 0.1326], ["Ca", "2c", 0.25, 0.25, 0.6167], ["S", "2c", 0.25, 0.25, 0.3873], ["S", "2c", 0.25, 0.25, 0.8584]], "relaxed_in": "r²SCAN+rVV10", "starting_structure": "a calculated one from the Open Quantum Materials Database"}, "values": {"mean_charges_e": {"Ba": 1.43, "Ca": 1.55, "S": -1.49}, "charges_of_unlike_sites_e": {"S1": -1.53, "S2": -1.46}, "mean_basin_volumes_Å3": {"Ba": 26.1, "Ca": 14.7, "S": 35.9}}, "ground_state": {"method": "r²SCAN+rVV10", "program": "our DFT code", "energy_above_hull_meV_per_atom": 90, "magnetic_order": "none"}, "run_times": {"this_property": ["Our DFT code, r²SCAN+rVV10 single point with Bader charges (8 atoms, 243 k-points): 10 s on 4 vCPUs (AMD EPYC)."]}}